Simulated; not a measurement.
{"formula": "Sc4Mg5Co2", "space_group": "P2/m", "property": "orbital make-up of the electronic states", "method": {"name": "r²SCAN, with Löwdin's projections of the states", "program": "our DFT code", "known_error": "In our tests on 61 crystals, our DFT code and VASP agreed within 0.05 eV on a centre and 1 point on a share nine times in ten, but another choice of orbitals often changes a share by 10 to 60% of itself, and typically moves a centre by 0.1 eV, or by 0.3 for an early metal's d and 0.7 for a metal's p."}, "notes": ["Our DFT code projects the states on free atoms' orbitals, made orthogonal by Löwdin's method, and our own script averages over energy, so counts and shares are approximate.", "A shell's centre is the mean energy of the middle 80% of its filled states, over all its element's atoms, and its marks are the means around their 10% and 90% points. Its count includes its share of the bonds, so a formally empty shell has one too.", "Energies are from the Fermi level, and states are counted down to −12 eV, or −17 for Sc 3d. A shell may have gaps between its marks, so its centre is a mean and needn't be a level. Weight in a distant band can pull a mark far out, and the centre too.", "Densities of states are of both spins, and are converged to about 5%, except beside narrow peaks and in dips. Those at the Fermi level are averaged over about 0.1 eV, so beside a steep edge they take in its tail.", "The rest of the states lies in shells that aren't named, such as most elements' outer s, or in no orbital, as between the atoms. Most metals' empty p shells aren't projected on, so their neighbours' counts and shares take in part of that weight.", "The d shell of Sc is wide enough to take in part of the neighbours' states, so its weight in the filled states and at the Fermi level can be too high.", "The remaining notes are on the crystal's structure and ground state.", "r²SCAN puts the magnetic metals Cr, Fe and Co too low in energy beside many of their compounds, so one that has been made can seem unstable, most of all where that element is among its competing phases.", "r²SCAN can give a metal moments that are too large, or that the real one lacks, and can choose the wrong order."], "caution": "The crystal's structure or ground state is in some doubt; see the notes after the results.", "structure": {"cell": {"a": 7.683, "b": 3.266, "c": 9.322, "beta": 94.6}, "sites": [["Sc", "2m", 0.3074, 0, 0.5547], ["Sc", "2m", 0.3284, 0, 0.171], ["Mg", "1b", 0, 0.5, 0], ["Mg", "2n", 0.0446, 0.5, 0.3357], ["Mg", "2n", 0.3313, 0.5, 0.857], ["Co", "2n", 0.4305, 0.5, 0.3663]], "relaxed_in": "r²SCAN", "starting_structure": "a calculated one from the Alexandria database"}, "values": {"filled_shells": {"Sc 3d": {"electrons_per_atom": 2.1, "centre_eV": -1.44, "lower_mark_eV": -3.1, "upper_mark_eV": -0.2}, "Co 3d": {"electrons_per_atom": 8.0, "centre_eV": -1.91, "lower_mark_eV": -2.9, "upper_mark_eV": -0.9}}, "states_at_the_fermi_level_per_eV_per_atom": 0.71, "mean_states_per_eV_per_atom_in_ranges_from_the_fermi_level": {"−1.5 to 0 eV": 0.81, "−0.3 to 0 eV": 0.78, "0 to 0.3 eV": 0.67, "0 to 1.5 eV": 0.7}, "shares_at_the_fermi_level_percent": {"Sc 3d": 50, "Co 3d": 12, "the rest": 38}, "states_at_the_fermi_level_per_eV_per_atom_of_its_element": {"Sc 3d": 0.98, "Co 3d": 0.46}}, "ground_state": {"method": "r²SCAN", "program": "our DFT code", "energy_above_hull_meV_per_atom": 88, "magnetic_order": "antiferromagnetic", "kind_of_order_is_decided_in_this_method": false}, "notes_on_the_results": {"notes": ["Within 1.5 eV of the Fermi level the density of states, per eV and atom and averaged over about 0.1 eV, is highest (1.09) at −1.15 eV. Within 1.5 eV of the Fermi level it is lowest (0.62) at +1.25 eV.", "The remaining notes are on the crystal's structure and ground state.", "The magnetic order is undecided, since the lowest states are too close to rank with confidence."]}, "run_times": {"this_property": ["Our DFT code, r²SCAN single point with density of states (22 atoms, 165 k-points, 720-point k-mesh for the density of states, spin-polarised): 3.4 min on 16 vCPUs (AMD EPYC)."]}}